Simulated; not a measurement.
{"formula": "LaPtAg2", "space_group": "Cmcm", "property": "orbital make-up of the electronic states", "method": {"name": "r²SCAN, with Löwdin's projections of the states", "program": "our DFT code", "known_error": "In our tests on 61 crystals, our DFT code and VASP agreed within 0.05 eV on a centre and 1 point on a share nine times in ten, but another choice of orbitals often changes a share by 10 to 60% of itself, and typically moves a centre by 0.1 eV, or by 0.3 for an early metal's d and 0.7 for a metal's p."}, "notes": ["Our DFT code projects the states on free atoms' orbitals, made orthogonal by Löwdin's method, and our own script averages over energy, so counts and shares are approximate.", "A shell's centre is the mean energy of the middle 80% of its filled states, over all its element's atoms, and its marks are the means around their 10% and 90% points. Its count includes its share of the bonds, so a formally empty shell has one too.", "Energies are from the Fermi level, and states are counted down to −12 eV, or −17 for La 5d. A shell may have gaps between its marks, so its centre is a mean and needn't be a level. Weight in a distant band can pull a mark far out, and the centre too.", "Densities of states are of both spins, and are converged to about 5%, except beside narrow peaks and in dips. Those at the Fermi level are averaged over about 0.1 eV, so beside a steep edge they take in its tail.", "The rest of the states lies in shells that aren't named, such as most elements' outer s, or in no orbital, as between the atoms. Most metals' empty p shells aren't projected on, so their neighbours' counts and shares take in part of that weight.", "The d shell of La is wide enough to take in part of the neighbours' states, so its weight in the filled states and at the Fermi level can be too high.", "The f shell of La is empty in the free atom, so its count is mixed in from other states, and its weight in the filled states and at the Fermi level depends much on the projection.", "These states are calculated without spin–orbit coupling, which would split Pt 5d."], "structure": {"cell": {"a": 4.465, "b": 9.999, "c": 7.792}, "sites": [["La", "4c", 0, 0.0768, 0.25], ["Pt", "4c", 0, 0.786, 0.25], ["Ag", "8f", 0, 0.3656, 0.0557]], "relaxed_in": "r²SCAN", "starting_structure": "a calculated one from the Alexandria database"}, "values": {"filled_shells": {"La 5d": {"electrons_per_atom": 2.2, "centre_eV": -2.71, "lower_mark_eV": -5.5, "upper_mark_eV": -0.4}, "La 4f": {"electrons_per_atom": 0.2, "centre_eV": -2.48, "lower_mark_eV": -5.1, "upper_mark_eV": -0.3}, "Pt 5d": {"electrons_per_atom": 9.1, "centre_eV": -2.92, "lower_mark_eV": -5.1, "upper_mark_eV": -1.7}, "Ag 4d": {"electrons_per_atom": 9.8, "centre_eV": -4.84, "lower_mark_eV": -5.6, "upper_mark_eV": -3.2}}, "states_at_the_fermi_level_per_eV_per_atom": 0.37, "mean_states_per_eV_per_atom_in_ranges_from_the_fermi_level": {"−1.5 to 0 eV": 0.42, "−0.3 to 0 eV": 0.39, "0 to 0.3 eV": 0.39, "0 to 1.5 eV": 0.56}, "shares_at_the_fermi_level_percent": {"La 5d": 43, "Pt 5d": 11, "La 4f": 5, "Ag 4d": 5, "the rest": 37}, "states_at_the_fermi_level_per_eV_per_atom_of_its_element": {"La 5d": 0.64, "La 4f": 0.069, "Pt 5d": 0.17, "Ag 4d": 0.034}}, "ground_state": {"method": "r²SCAN", "program": "our DFT code", "energy_above_hull_meV_per_atom": 77, "magnetic_order": "none"}, "notes_on_the_results": {"notes": ["Within 1.5 eV of the Fermi level the density of states, per eV and atom and averaged over about 0.1 eV, is highest (0.87) at the upper end of that range. Within 1.5 eV of the Fermi level it is lowest (0.34) at −0.85 eV."]}, "run_times": {"this_property": ["Our DFT code, r²SCAN single point with density of states (8 atoms, 405 k-points, 2,304-point k-mesh for the density of states): 18 s on 16 vCPUs (AMD EPYC)."]}}